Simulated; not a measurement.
{"formula": "HfZr2Rh2CuAl3", "space_group": "Amm2", "property": "Bader charges", "method": {"name": "r²SCAN, with Bader's analysis of the density", "program": "our DFT code", "known_error": "In our tests on over 100 crystals, our DFT code's and VASP's mean charges of an element differed by 0.01 e in the median, and by about 0.3 e at most, in perchlorates, where our DFT code's match a calculation with all the electrons."}, "notes": ["A Bader charge is not an oxidation state: in a salt it's usually smaller, and in an alloy it also counts how the atoms share the space.", "Our own script averages the atoms' charges, and gives any maximum of the density on a bond between two like atoms of a non-metal or metalloid to those atoms.", "Electrons between the atoms, as in an electride, count as an atom's unless the density has a maximum there.", "The values leave out spin–orbit coupling."], "values": {"mean_charges_e": {"Hf": 1.6, "Zr": 1.57, "Rh": -2.42, "Cu": -2.57, "Al": 0.89}, "mean_basin_volumes_Å3": {"Hf": 14.1, "Zr": 14.1, "Rh": 25.2, "Cu": 23.7, "Al": 11.7}}, "structure": {"cell": {"a": 3.396, "b": 12.408, "c": 7.186}, "sites": [["Hf", "2a", 0, 0, 0], ["Zr", "4d", 0, 0.202, 0.3949], ["Rh", "4e", 0.5, 0.1652, 0.0961], ["Cu", "2a", 0, 0, 0.5973], ["Al", "2b", 0.5, 0, 0.3427], ["Al", "4e", 0.5, 0.1265, 0.7244]], "relaxed_in": "r²SCAN", "starting_structure": "a calculated one from the Open Quantum Materials Database"}, "ground_state": {"method": "r²SCAN", "program": "our DFT code", "energy_above_hull_meV_per_atom": 9, "magnetic_order": "none"}, "run_times": {"this_property": ["Our DFT code, r²SCAN single point with Bader charges (9 atoms, 600 k-points): 62 s on 4 vCPUs (AMD EPYC)."]}}